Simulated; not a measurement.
{"step": "Al(CH3CH(CH2)CH3)2Cl* → Al(CH3CH(CH2)CH3)Cl* + CH3CH(CH2)CH3*", "abbreviations": {"CH3CH(CH2)CH3": "isobutyl, C4H9"}, "face": "RuAl(100)", "about": "Part of a network of reactions for the thermal atomic layer deposition of RuAl on itself. The slab was cut from the crystal at rev-vdW-DF2's lattice (a = 2.993 Å), and is 8.8 Å thick, with its lowest 57% of atoms held and Al outermost. In rev-vdW-DF2 it had the lowest surface energy of 8 endings of 5 low-index faces that aren't polar, each in its smallest cell, at chemical potentials midway between those of the film's equilibria with its two neighbouring solids. In rev-vdW-DF2's tests of this slab with Cl, CO and an adatom, a finer k-mesh than the energies' moved an energy of adsorption by up to 0.02 eV (0.9%), a wider cell (where the site was the same) by 0.02 eV (0.9%), and more held layers by 0.02 eV (1.2%), where the percentages are of those energies' mean size.", "method": "Plane-wave PAW DFT in our DFT code. rev-vdW-DF2 made the structures and vibrations, from starts that learned potentials proposed, and r²SCAN+rVV10, optB88-vdW and RPBE are single points on those structures. optB88-vdW is close kin to rev-vdW-DF2, so their agreement shows little, and RPBE has no dispersion, so it binds large fragments too weakly. A star marks what is adsorbed. Each fragment is alone in its cell on a clean face, where a film that grows is crowded and rough. Energies are electronic, with no zero-point energy unless they say so. The slab is Al72Ru54, with its lowest 72 atoms held, in a cell of 1.61 nm² by 30 Å, with a dipole correction. Its k-mesh is 2×2 shifted for structures and 3×3 for energies, which are extrapolated from a Gaussian smearing of 0.2 eV. Each energy had a search for lower electronic states. rev-vdW-DF2's also tested for a magnet, and the other methods have spin only where it found one. Wavenumbers are with the slab held still, so by the reduced mass the stretch of a bond to one of its atoms is too low, by up to about half where that atom is much the lighter. Reactants and products are each at their lowest found, and apart, from runs that aren't among those timed here. Free molecules and solids were relaxed in rev-vdW-DF2 too, in cells and meshes of their own, and each method has one cutoff for them and the slab. Atoms count as bonded within 1.22 times the sum of their covalent radii plus 0.1 Å, and hollows of different stacking aren't told apart.", "search": "The learned potential PET-MAD began 18 scans and 40 guesses with the bonds half made, and refined the lowest, which it also tried at 24 other places. Another learned potential climbed from 32 copies of the lowest tops. DFT tried 4 of the lowest paths, and a lower one may exist. Moves between sites and conformers are taken to be faster than the step. One calculator jumped between all these structures, which is the likely cause of any warning on its trajectory's energy.", "known_errors": ["Against 15 barriers of small molecules on Ru, Rh, Ir and NiAl, derived from measurements (three are those of functionals that match molecular beams, one of them RPBE), the mean absolute error was 0.41 eV (46% of the mean size) in rev-vdW-DF2, 0.50 (55%) in r²SCAN+rVV10, 0.35 (39%) in optB88-vdW and 0.16 (18%) in RPBE. On average rev-vdW-DF2 put the 7 from the gas 0.56 eV (77%) too low, the 5 splittings on the surface 0.29 eV (31%) too low and the 3 recombinations 0.28 eV (22%) too high. In rev-vdW-DF2, 29 differences between them of over 0.2 eV (0.87 on average) were 58% off, and 86% had the right sign. So rev-vdW-DF2 missed our pass mark (0.2 eV and 25%, with differences under 50% off and 85% right in sign). RPBE met it. Trends between faces are barely tested. No measured case had a halogen, a precursor or a large ligand, or was on Mo or a silicide.", "In all 26 whole reactions that were checked against tabulated enthalpies (of metal halides, carbonyls and RuO₄), all four methods put the way from the gaseous precursor to the film too far uphill, by a mean 1.6 to 1.9 eV a molecule (47% to 57% of the mean size). Their spread doesn't show this error, and how it's shared among the steps is unknown.", "A random 162 steps were searched again on PET-MAD alone, about three times as hard and from another seed. In rev-vdW-DF2 its top was over 0.1 eV lower (about 14% of a typical barrier) in 24, and that much higher in 11. Only 10 of the lower ones were converged saddles that lead to the products, and those were at most 0.5 eV lower.", "As a test of the program alone, VASP made r²SCAN+rVV10 single points on the same structures for 1099 steps of smaller fragments without spin. Its barriers differed from our DFT code's by a mean 0.004 eV (0.6% of their mean size), and by at most 0.03."], "outcome": "The top is a saddle that was converged on DFT's forces, with a negative curvature along its mode. DFT relaxations from its two sides gave the structures before and after it. Those could stop at 0.05 eV/Å, so either may be a shelf and no true minimum.", "top_above_the_reactants_eV": {"rev-vdW-DF2": 0.82, "r²SCAN+rVV10": 1.09, "optB88-vdW": 0.76, "RPBE": 0.59, "range": "0.50 eV, 61% of their mean size (0.33 eV without RPBE)"}, "top_above_the_free_molecule_eV": {"rev-vdW-DF2": -1.22, "r²SCAN+rVV10": -1.08, "optB88-vdW": -1.36, "RPBE": 0.12, "range": "1.48 eV, 157% of their mean size (0.28 eV without RPBE)", "signs": "differ, but only by RPBE's"}, "reaction_energy_eV": {"rev-vdW-DF2": 0.33, "r²SCAN+rVV10": 0.51, "optB88-vdW": 0.27, "RPBE": 0.0, "range": "0.51 eV, 184% of their mean size (0.24 eV without RPBE)", "signs": "too near zero to tell"}, "rates": {"about": "By transition-state theory, at kT/h over the highest in free energy of the top and the two sides, with no tunnelling, diffusion or count of equivalent paths. Where two fragments meet, a constant is per site, and is to be multiplied by both coverages. The adsorbate's atoms vibrate harmonically on a rigid slab, with imaginary modes and those under 50 cm⁻¹ raised to that, which understates the entropy of what is loosely bound.", "°C": [200, 300, 400], "forward": {"rev-vdW-DF2_zero_point_change_to_the_top_eV": 0.0, "rev-vdW-DF2_prefactor_over_the_top_at_300_°C_per_s": "1.0e+13", "log10_rate_constant_per_s": {"rev-vdW-DF2": [4.3, 5.8, 6.9], "r²SCAN+rVV10": [1.4, 3.4, 4.9], "optB88-vdW": [4.9, 6.3, 7.3], "RPBE": [6.7, 7.9, 8.6], "range": [5.3, 4.5, 3.7], "range_without_RPBE": [3.5, 2.9, 2.4]}}, "backward": {"rev-vdW-DF2_zero_point_change_to_the_top_eV": 0.02, "rev-vdW-DF2_prefactor_over_the_top_at_300_°C_per_s": "1.5e+12", "log10_rate_constant_per_s": {"rev-vdW-DF2": [6.7, 7.7, 8.4], "r²SCAN+rVV10": [5.8, 7.0, 7.7], "optB88-vdW": [6.8, 7.7, 8.4], "RPBE": [5.8, 6.9, 7.7], "range": [1.0, 0.8, 0.7], "range_without_RPBE": [1.0, 0.7, 0.7]}}, "from_the_gas": {"about": "Of an ideal gas that is trapped at every collision, and then either leaves or takes this step, on 15 sites a nm².", "collisions_per_site_and_s_at_10_Pa": [6100.0, 5500.0, 5100.0], "log10_chance_per_collision": {"rev-vdW-DF2": [0.0, 0.0, 0.0], "r²SCAN+rVV10": [0.0, 0.0, 0.0], "optB88-vdW": [0.0, 0.0, 0.0], "RPBE": [-7.8, -7.5, -7.2], "range": [7.8, 7.5, 7.2], "range_without_RPBE": [0.0, 0.0, 0.0]}}}, "in_rev-vdW-DF2": {"apart": {"Al(CH3CH(CH2)CH3)2Cl*": "Al to 4 Al and 1 Ru; C to 1 Al; Cl to 1 Al", "Al(CH3CH(CH2)CH3)Cl*": "Al to 4 Al and 1 Ru; Cl to 1 Al", "CH3CH(CH2)CH3*": "C to 1 Al"}, "along_the_path": {"before": {"eV_against_the_top_on_the_structures_mesh": -0.43, "parting_Al1–C2_Å": 2.5, "bonded": "Al to 4 Al and 1 Ru; C to 1 Al; Cl to 1 Al"}, "top": {"eV_against_the_top_on_the_structures_mesh": 0.0, "parting_Al1–C2_Å": 3.36, "bonded": "Al to 3 Al; C to 1 Al; Cl to 1 Al"}, "after": {"eV_against_the_top_on_the_structures_mesh": -0.26, "parting_Al1–C2_Å": 3.81, "bonded": "Al to 1 Al; C to 1 Al; Cl to 1 Al"}}, "at_the_top": {"bonds_to_the_slab_Å": {"Al1–Al(s)": [2.47, 3.08, 3.08], "C2–Al(s)": [2.05], "Cl28–Al(s)": [2.44]}, "own_bonds_Å": {"C2–C5": 1.54, "C5–C7": 1.53, "C5–C11": 1.53, "Al1–C15": 2.01, "C15–C18": 1.54, "C18–C20": 1.53, "C18–C24": 1.53, "Al1–Cl28": 2.34}, "bader_charge_e": -1.56, "bader_charges_e": {"Al1": 0.89, "C2": -0.64, "C5": 0.07, "C7": 0.02, "C11": 0.02, "C15": -0.65, "C18": 0.09, "C20": 0.01, "C24": 0.01, "Cl28": -0.9}, "work_function_eV": {"clean": 3.39, "with_it": 3.67}, "largest_move_of_a_slab_atom_Å": 0.36, "wavenumbers_cm-1": "21i 32 35 45 56 66 79 85 94 122 139 147 161 168 207 230 238 242 268 295 309 343 364 372 405 467 534 583 603 631 786 799 875 896 924 936 938 943 992 997 1001 1034 1138 1142 1145 1159 1178 1192 1267 1283 1299 1312 1337 1338 1357 1358 1377 1390 1399 1425 1429 1432 1439 1444 1445 1449 2762 2823 2869 2887 2891 2904 2915 2917 2944 2950 2953 2959 2972 2980 2986 2990 2996 3000", "structure_Å": "Al1 0.00 0.00 2.12; C2 3.34 0.19 2.35; H3 3.15 1.26 2.52; H4 2.60 -0.35 2.97; C5 4.72 -0.16 2.94; H6 5.51 0.13 2.20; C7 4.87 -1.66 3.18; H8 4.61 -2.26 2.28; H9 4.15 -1.99 3.96; H10 5.88 -1.94 3.50; C11 5.01 0.61 4.23; H12 4.98 1.70 4.05; H13 4.26 0.38 5.00; H14 6.01 0.36 4.64; C15 0.41 1.19 3.68; H16 1.08 0.60 4.35; H17 1.01 2.06 3.36; C18 -0.83 1.65 4.46; H19 -0.49 2.18 5.37; C20 -1.67 2.65 3.65; H21 -2.53 3.02 4.23; H22 -2.06 2.17 2.73; H23 -1.06 3.52 3.35; C24 -1.69 0.46 4.90; H25 -2.10 -0.07 4.03; H26 -1.10 -0.26 5.49; H27 -2.55 0.79 5.51; Cl28 0.66 -2.20 2.58; Al(s) 0.78 2.10 0.01; Al(s) -1.47 -0.07 0.13; Al(s) 0.77 -2.23 0.14; Al(s) 2.97 -0.06 0.35"}}, "notes": ["Whatever has over nine atoms other than H is in a wider cell than the rest. Each energy is taken against its own cell's clean slab.", "No barrier was sought between the gas and its adsorbed state."], "run_times": ["a search for a fragment's poses with the learned potential PET-MAD (154 atoms): 1,053 s on 16 vCPUs (AMD EPYC).", "a search for a step's saddles with the learned potential PET-MAD (154 atoms): 2,904 s on 16 vCPUs (AMD EPYC).", "rev-vdW-DF2 search for a saddle and its ends in our DFT code, with the learned potential PET-MAD choosing the steps, 2 runs (154 atoms): 1,018 to 3,985 s each on 16 vCPUs (AMD EPYC).", "rev-vdW-DF2 relaxation of a slab in our DFT code (126 atoms): 84 s on 16 vCPUs (AMD EPYC).", "rev-vdW-DF2 single point on a slab in our DFT code, with a search for lower electronic states, 3 runs (126 to 154 atoms): 59 to 556 s each on 16 vCPUs (AMD EPYC).", "r²SCAN+rVV10 single point on a slab in our DFT code, with a search for lower electronic states, 2 runs (126 to 154 atoms): 273 to 1,385 s each on 16 vCPUs (AMD EPYC, Intel Xeon).", "optB88-vdW single point on a slab in our DFT code, with a search for lower electronic states, 2 runs (126 to 154 atoms): 100 to 112 s each on 16 vCPUs (AMD EPYC).", "RPBE single point on a slab in our DFT code, with a search for lower electronic states, 2 runs (126 to 154 atoms): 68 to 287 s each on 16 vCPUs (AMD EPYC, Intel Xeon).", "searches for saddles and their ends with a learned potential, and not DFT (154 atoms): 51 s on one shared H100.", "rev-vdW-DF2 force constants of an adsorbate by finite differences in our DFT code, 5 runs (154 atoms): 1,492 to 2,550 s each on 16 vCPUs (Intel Xeon)."]}